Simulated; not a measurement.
{"what": "Modifying a surface, as before an etch: added O, on bare Al(111)", "coverage": "4 O atoms in the cell, which is 4.8 per nm², or 1/3 for each (1×1) cell of the unreconstructed face", "series": "The coverage changes, through 1, 3, 4, 6, 9, 12, 18 and 24 in the cell.", "method": "Plane-wave PAW DFT in our DFT code, with a smooth cutoff centred on 570 eV, a shifted 4×4 mesh, a dipole correction, and Gaussian smearing of 0.2 eV, extrapolated to zero. Slabs and gases were relaxed in r²SCAN+rVV10. RPBE and rev-vdW-DF2 are single points on the r²SCAN+rVV10 structures and lattice, and of those only rev-vdW-DF2 has dispersion. The cell keeps the untreated lattice, so a modified layer can be strained. Energies have no zero-point, thermal or spin–orbit terms, and none is a barrier. Each slab's energy had a search for lower electronic states, spin-polarised ones included. Each gas is the lowest of a few shapes, in each functional's own lowest spin, which needn't be the measured ground state.", "starting_surface": "Al₆₀, over 82.7 Å². The slab was cut from the bulk crystal, with 5 atomic layers. The lowest 2 are held at the bulk's places.", "search": "Basin hopping with short anneals, on the learned potentials PET-MAD-XS and PET-MAD-S (1.6), which have no spin, tried 7,325 structures, with the added atoms on the surface, in its bonds and beneath it. The lowest structures with other added elements were also tried here, first on a learned potential. The surface's own atoms could move, but none was added or lost. A structure didn't count if a molecule had come off, if two like added atoms had bonded, if one lay among the held atoms, or if it stood over 6 Å above the starting top. DFT calculated 16 of them and relaxed 2, with PET-MAD-S choosing the optimiser's steps. DFT ranked them without spin, apart from the few that had a search for lower states. The lowest in this cell needn't be the real surface's form, nor one that it can reach.", "known_errors": "This kind's check against measurements passed for structures, and missed for energies and levels. In r²SCAN+rVV10, 25 bond lengths of adatoms on metals, Si and Ge were off by a mean 1.3% (0.03 Å), and the commonest site was right in all 30 layers, though for I on Ni(100) the lowest structure was a rebuilt one, and not the measured overlayer. It overbound H, O, Cl and I on metals by a mean 12% of the bond to the free atom (0.41 eV in 14 cases, against a mark of 8%), and by 28% in the four with a halogen. On those 14, rev-vdW-DF2 erred by 12% and RPBE by 5%. They take the lowest calculated coverage, which can be below the measured one. In r²SCAN+rVV10, eight changes of a work function, ionisation energy or electron affinity were off by a mean 38% (0.51 eV, against a mark of 25%), and 11 of 12 measured signs were right. The largest error was 87% (2.6 eV), for O on diamond, where the search found a rebuilt layer that the real surface needn't have. Against nine measured enthalpies of reactions among main-group gases, the bare electronic energies were off by a mean 2% (0.16 eV) in r²SCAN+rVV10, 8% in RPBE, 5% in rev-vdW-DF2 and 2% in HSE06. Against four of tungsten's fluorides, which also lack spin–orbit coupling, r²SCAN+rVV10 overbound by a mean 7% (0.9 eV). Removal energies haven't been checked against measurements, and aren't etch rates. They can jump by several eV between coverages, with how well the hole heals. Of about 1,600 whose remaining atoms another calculation also reached, a fifth were over 10% lower with the rest in its lowest known form. RPBE's removal energies can be far below the others'. In one test each on Si, TiN and HfO₂, relaxing the slabs in RPBE at its own volume raised them by 1, 5 and 19% (up to 0.65 eV), which closed under a fifth of that difference. A second search, twice as hard and from another seed, ended over 0.05 eV a cell above or below the first in 3 of 78 plain overlayers, and in 33 of 76 rebuilt layers. Those 33 differed by a median 3% of the mean reaction energy (0.04 eV), and four by over 10%. On the same structures and one k-point, VASP differed from our DFT code by a mean 0.7% in both 173 reaction energies (0.01 eV) and 100 removal energies (0.03 eV).", "lowest_structure_in_r²SCAN+rVV10": "The added atoms lie on the surface, and break none of its back bonds.", "reaction_energies_eV (negative is downhill)": [{"reaction": "1/2 O₂(g) → O(surface)", "mean_from_the_starting_surface": {"r²SCAN+rVV10": -4.83, "RPBE": -4.06, "rev-vdW-DF2": -4.62}, "methods_on_its_sign": "they agree", "mean_from_3_to_4_in_the_cell": {"r²SCAN+rVV10": -4.93, "RPBE": -4.16, "rev-vdW-DF2": -4.72}}, {"reaction": "O(g) → O(surface)", "mean_from_the_starting_surface": {"r²SCAN+rVV10": -7.66, "RPBE": -6.96, "rev-vdW-DF2": -7.7}, "methods_on_its_sign": "they agree"}, {"reaction": "H₂O(g) → O(surface) + H₂(g)", "mean_from_the_starting_surface": {"r²SCAN+rVV10": -2.34, "RPBE": -1.7, "rev-vdW-DF2": -2.2}, "methods_on_its_sign": "they agree"}], "taking_off_an_atom": {"about": "The energy to take one atom of the surface into the gas, alone or with ligands from within 5 Å. PET-MAD-S ranked up to 12 unlike atoms that have enough within that reach, mostly with only their own and the nearest others, and DFT relaxed what the easiest of those left behind. That had no further search, so each value is an upper bound on its reaction's energy in this cell. A lone atom was taken from a modified site. Bonds and moves are net changes, since a like atom can drop into the hole. Only these products were tried.", "from_this_surface": [{"leaves_as": "Al(g)", "its_unpaired_electrons_in_r²SCAN+rVV10": 1, "energy_eV": {"r²SCAN+rVV10": 4.83, "RPBE": 3.99, "rev-vdW-DF2": 4.21}, "methods_on_the_sign": "they agree", "bonds_cut": {"Al–Al": 9, "Al–O": 1}, "atoms_tried": 4, "largest_move_of_the_rest_Å": 0.14}, {"leaves_as": "AlO(g)", "its_unpaired_electrons_in_r²SCAN+rVV10": 1, "energy_eV": {"r²SCAN+rVV10": 6.61, "RPBE": 5.31, "rev-vdW-DF2": 5.8}, "methods_on_the_sign": "they agree", "bonds_cut": {"Al–Al": 8, "Al–O": 2}, "its_ligands": "It had 1 of its 1 ligand already.", "atoms_tried": 7, "largest_move_of_the_rest_Å": 0.17}], "from_the_starting_surface": [{"leaves_as": "Al(g)", "its_unpaired_electrons_in_r²SCAN+rVV10": 1, "energy_eV": {"r²SCAN+rVV10": 4.39, "RPBE": 3.73, "rev-vdW-DF2": 3.83}, "methods_on_the_sign": "they agree", "bonds_cut": {"Al–Al": 9}, "atoms_tried": 1, "largest_move_of_the_rest_Å": 0.04}]}, "the_modified_layer": {"about": "All in r²SCAN+rVV10, as means over each group. For the surface's own atoms, two numbers are the values before and after the modification. Bonds are judged by distance. A back bond joins two of the starting surface's atoms, other than H and terminal groups, and counts as broken once it's 25% longer or another atom has gone into it. ICOHP (more negative for a stronger covalent bond, and not a bond energy) and the bond order ICOBI come from our DFT code's own, still provisional projection, and compare only between bonds of the same elements. Bader's charges are left out where their basins are in doubt. Löwdin's depend on the projection, and show only trends.", "added_atoms": [{"atoms": "4 O, bonded to 3 Al, in an fcc hollow", "height_over_those_Å": 0.72, "Bader_charge_e": -1.82, "Löwdin_charge_e": -0.81, "O–Al": {"length_Å": 1.822, "range_Å": [1.79, 1.84], "ICOHP_eV": -5.2, "ICOBI": 0.5}}], "lowest_and_highest_added_atom_over_the_starting_top_Å": [0.75, 0.79], "mean_distance_to_the_nearest_like_added_atom_Å": {"O": 2.84}, "the_surface's_atoms": [{"atoms": "5 Al, bonded to 1 O of the added atoms", "rise_Å": -0.05, "Bader_charge_e": [0.01, 0.64], "change_of_Löwdin_charge_e": 0.33, "back_bonds_an_atom": {"before": 9.0, "kept": 9.0}, "kept_back_bonds": {"to": "Al", "length_Å": [2.833, 2.828], "ICOHP_eV": [-1.97, -1.77], "ICOBI": [0.305, 0.25]}}, {"atoms": "2 Al, bonded to 2 O of the added atoms", "rise_Å": 0.13, "Bader_charge_e": [0.01, 1.38], "change_of_Löwdin_charge_e": 0.67, "back_bonds_an_atom": {"before": 9.0, "kept": 9.0}, "kept_back_bonds": {"to": "Al", "length_Å": [2.833, 2.904], "ICOHP_eV": [-1.97, -1.38], "ICOBI": [0.305, 0.18]}}, {"atoms": "1 Al, bonded to 3 O of the added atoms", "rise_Å": 0.18, "Bader_charge_e": [0.01, 2.1], "change_of_Löwdin_charge_e": 1.0, "back_bonds_an_atom": {"before": 9.0, "kept": 9.0}, "kept_back_bonds": {"to": "Al", "length_Å": [2.833, 2.944], "ICOHP_eV": [-1.97, -0.95], "ICOBI": [0.305, 0.104]}}], "broken_back_bonds_in_the_cell": 0}, "levels_eV": {"work_function_before_and_after": {"r²SCAN+rVV10": [4.19, 4.17], "RPBE": [4.02, 4.0], "rev-vdW-DF2": [4.24, 4.27]}, "its_change": {"r²SCAN+rVV10": -0.02, "RPBE": -0.02, "rev-vdW-DF2": 0.03}}, "other_structures": {"others_that_r²SCAN+rVV10_relaxed_to_within_0.01_to_0.2_eV_a_cell": 0, "some_with_other_sites_or_bonds (which needn't be the next lowest)": [{"r²SCAN+rVV10_energy_above_this_one_eV_a_cell": 0.37, "added_atoms": "3 O bonded to 3 Al, in an fcc hollow; 1 O bonded to 4 Al, with at least one of those over 0.6 Å above it. Broken bonds of the surface's own: 0."}]}, "structure": {"about": "Relaxed in r²SCAN+rVV10, in Cartesian Å, and without its 36 deepest atoms.", "cell": [[9.77, 0.0, 0.0], [-4.885, 8.461, 0.0], [0.0, 0.0, 29.0]], "added": ["O 4.83 5.63 12.09", "O -2.43 7.10 12.09", "O 7.34 4.17 12.08", "O -0.02 5.64 12.05"], "others": ["Al 6.50 5.64 11.47", "Al -0.73 7.20 11.42", "Al -0.74 4.08 11.42", "Al 3.98 7.05 11.28", "Al 3.98 4.22 11.27", "Al 4.14 1.50 11.25", "Al 1.67 0.07 11.25", "Al -0.75 1.32 11.25", "Al 6.54 2.75 11.24", "Al 1.68 2.77 11.24", "Al 6.55 0.04 11.24", "Al 1.60 5.65 11.21", "Al 5.69 7.05 8.97", "Al 5.69 4.22 8.97", "Al -1.64 5.64 8.97", "Al 3.27 0.01 8.94", "Al 0.80 7.07 8.94", "Al 0.80 4.21 8.93", "Al -1.62 2.81 8.93", "Al 3.24 5.64 8.91", "Al 0.82 1.41 8.90", "Al 3.25 8.46 8.90", "Al 5.70 1.41 8.89", "Al 3.26 2.81 8.89"]}, "run_times": ["r²SCAN+rVV10 relaxation of the starting surface in our DFT code, with other functionals' single points (60 atoms): 284 s on 16 vCPUs (AMD EPYC).", "r²SCAN+rVV10 relaxations of a gas in our DFT code, with other functionals' single points, 6 runs (1 to 3 atoms): 29 to 1,029 s each on 8 vCPUs (AMD EPYC).", "relaxations with the treatment undone, on the learned potential PET-MAD-S (1.6): 28 s on 32 vCPUs (AMD EPYC).", "r²SCAN+rVV10 relaxations of the surfaces that products leave behind, in our DFT code, with other functionals' single points, 2 runs (59 to 62 atoms): 225 to 759 s each on 32 vCPUs (AMD EPYC, Intel Xeon).", "basin hopping on the learned potentials PET-MAD-XS and PET-MAD-S (1.6), 2 runs (64 atoms): 738 to 750 s each on 16 vCPUs (AMD EPYC).", "r²SCAN+rVV10 relaxations of a coverage's candidates in our DFT code, with other functionals' single points (64 atoms): 791 s on 32 vCPUs (AMD EPYC).", "relaxations with a learned potential, and not DFT (64 atoms): 1 s on one shared H100."]}